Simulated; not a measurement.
{"formula": "ThTe3", "space_group": "Cmcm", "property": "relaxed structure and formation energy", "method": {"name": "r²SCAN+rVV10", "program": "our DFT code", "known_error": "On layered crystals in our tests, it missed measured formation enthalpies by 0.08 eV per atom and volumes by 1.9% on average. Its competing phases and elements may have used any of our builds. Put on one zero, their energies agreed within 0.13 meV per atom in nine of ten, but about one magnetic run in fifty ended in another state."}, "notes": ["The values with spin–orbit coupling rest on a further run, with no atom moved. All the others leave it out. In our tests on ThN and ThTe, the coupling raised the formation energy by 0.01 eV per atom in our DFT code, but by 0.06 and 0.03 in VASP.", "The hull is built from a list of measured and predicted phases of these elements, in the same method. Most of those were relaxed by a learned potential and then loosely by DFT, which in a few left the potential's cell as it was.", "In our tests the cohesive energies of Th to Cm missed by up to 1 eV per atom.", "A label such as Te1 counts that element's sites, in the structure's order.", "The formation energy is relative to fcc Th and trigonal Te.", "Thorium has no stable isotope, so this crystal is radioactive."], "caution": "Some of these results are doubtful; see the notes after them.", "structure": {"cell": {"a": 6.223, "b": 21.255, "c": 4.411}, "sites": [["Th", "4c", 0, 0.1723, 0.25], ["Te", "4c", 0, 0.7187, 0.25], ["Te", "8g", 0.2221, 0.9152, 0.25]], "relaxed_in": "r²SCAN+rVV10", "before_relaxation": {"source": "a calculated one from the Alexandria database", "space_group": "Cmcm", "cell": {"a": 6.266, "b": 22.395, "c": 4.441}, "sites": [["Th", "4c", 0, 0.1763, 0.25], ["Te", "4c", 0, 0.7201, 0.25], ["Te", "8g", 0.2228, 0.9062, 0.25]]}}, "values": {"formation_energy_eV_per_atom": -1.132, "energy_above_hull_meV_per_atom": 9, "cohesive_energy_eV_per_atom": 4.6, "band_gap_eV": 0.37, "gap_is_direct": false, "least_direct_gap_eV": 0.85, "density_g_per_cm3": 7.0, "volume_Å3_per_atom": 36.47, "magnetic_order": "none", "formation_energy_with_spin_orbit_eV_per_atom": -1.128, "band_gap_with_spin_orbit_eV": 0.33, "least_direct_gap_with_spin_orbit_eV": 0.7, "dimensions_of_bonding": 2, "is_polar": false, "nearest_neighbours_Å": {"Te–Te": 2.76, "Th–Te": 3.2}, "neighbours": {"Th": "8 Te (6 at 3.20 and 2 at 3.26 Å)", "Te1": "4 Th (2 at 3.20 and 2 at 3.26 Å)", "Te2": "1 Te at 2.76 Å and 2 Th at 3.20 Å"}, "lowest_mixture_of_other_formulas": [{"formula": "Th2Te5", "space_group": "C2/m", "share_of_atoms": 0.7, "formation_energy_eV_per_atom": -1.272, "structure_is_by_analogy": true}, {"formula": "ThTe5", "space_group": "Pna2_1", "share_of_atoms": 0.3, "formation_energy_eV_per_atom": -0.756, "structure_is_by_analogy": true}], "energy_above_that_mixture_meV_per_atom": -15}, "measured": ["Measured on ThTe3 (ZrSe3 type, monoclinic, P21/m): density 7.44 g/cm³ (X-ray density, X-ray diffraction).", "Measured on ThTe3 (ZrSe3 type, monoclinic, P21/m): density 7.4 g/cm³ (measured density, direct density measurement).", "Measured on ThTe3 (monoclinic, P21/m): density 7.4 g/cm³ (pycnometric)."], "notes_on_the_results": {"notes": ["DFT reaches this structure both by itself and after a learned potential has taken the relaxation's first steps. No distortion of lower symmetry was looked for, except any that an order of spins or orbitals brings, so the crystal may be unstable against one.", "With a gap as narrow as this crystal's, r²SCAN+rVV10 can put the wrong valley lowest, as it does in Ge.", "Through its 8 Te, Th shares faces with 2 Th, edges with 4 Th, and corners with 2 Th.", "The strongest bonds, judged by their lengths, form layers, and the shortest contact between those is Te–Te at 4.23 Å.", "The crystal lies 9 meV per atom above another structure of this formula, one from the Materials Project in space group P2_1/m. That structure has a formation energy of −1.141 eV per atom and 35.7 Å³ per atom, and is listed with 8 atoms in its primitive cell. On its own mesh of k-points, that structure's gap is 0.7 eV in r²SCAN+rVV10 (a full calculation, which looks between those k-points, may find it up to 1 eV narrower, or closed). The Materials Project or the COD lists a sample in that space group.", "No moments survive from a start with parallel spins.", "The band gap is indirect, from Γ to a point near k = (0.49, 0, 0). The least direct gap lies at a point near k = (0.48, 0, 0). Here k is in the reciprocal axes of the conventional cell.", "In r²SCAN+rVV10, a gap as narrow as this crystal's is often half the real one, or less."]}, "run_times": {"relaxation_and_ground_state": ["The learned potential PET-MAD, first guess at the structure, which DFT may not use (8 atoms): 9 s on 4 vCPUs (AMD EPYC).", "Our DFT code, r²SCAN+rVV10 single point, 5 runs (8 atoms): from 11 s (40 k-points) to 23 s (144 k-points) on 4 vCPUs (Intel Xeon), summing to 98 s.", "Our DFT code, r²SCAN+rVV10 relaxation, 2 runs (8 atoms): 9 s (168 k-points, 2 steps) and 10 s (60 k-points, 7 steps) on 16 vCPUs (Intel Xeon).", "Our DFT code, r²SCAN+rVV10 relaxation (8 atoms, 36 k-points, 7 steps): 25 s on 4 vCPUs (Intel Xeon).", "Our DFT code, r²SCAN+rVV10 single point with band energies (8 atoms, 80 k-points, bands at 92 k-points): 16 s on 16 vCPUs (Intel Xeon).", "Our DFT code, r²SCAN+rVV10 single point with band energies, 2 runs (8 atoms, 80 k-points): 14 s (bands at 7 k-points) and 18 s (bands at 26 k-points) on 4 vCPUs (Intel Xeon).", "Our DFT code, r²SCAN+rVV10+SOC single point with band energies (8 atoms, 40 k-points, bands at 13 k-points): 11 s on 16 vCPUs (Intel Xeon).", "Together these used 23 vCPU-minutes."]}}